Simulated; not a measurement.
{"subject": "Diffusion of one Si adatom on bare InAs(110)", "series": ["Adatoms on bare InAs(110), in which the adatom changes", "Si adatoms on bare faces of compounds and semiconductors, in which the substrate changes"], "substrate": "The cell has In₃₀As₃₀ and one adatom, in 12.90 × 12.16 Å at 90°, and is 24.6 Å high. The slab was cut from the bulk crystal, with 5 atomic layers and a bare, relaxed back. The lowest 2 are held. Its lattice constants are r²SCAN+rVV10's. The clean slab was relaxed in each semilocal method, also from one random shake, which found nothing lower by over 0.02 eV.", "method": {"r²SCAN+rVV10": "Plane-wave PAW in the DFT code, with a cutoff of 450 eV (the middle of a smooth one), 2 × 2 k-points shifted off Γ, Gaussian smearing of 0.01 eV extrapolated to zero, and a dipole correction. Spin is collinear, with a free moment. Each site and saddle is converged to 0.03 eV/Å on DFT's own forces, and each saddle's DFT curvature along its path is negative or nearly zero, unless a doubt says otherwise. Forces had an SCF tolerance of 1e-6 eV an atom, which is looser than the default. Each energy had the default, and the program's search for lower electronic states.", "rev-vdW-DF2": "Converged in the same way in the same cell, with a cutoff of 420 eV. Its points began at r²SCAN+rVV10's, and it had no search of its own for other sites or paths.", "PBEsol": "Converged in the same way in the same cell, with a cutoff of 420 eV. Its points began at r²SCAN+rVV10's, and it had no search of its own for other sites or paths.", "HSE06+D3(BJ)": "Single points on r²SCAN+rVV10's structures, at 420 eV, with the search for lower electronic states. D3 has its published weights, under which its coefficients can jump along a path, so the barriers are HSE06's without it. Only each route's highest saddle was repeated.", "search": "The learned potential PET-MAD-S v1.6.0 and then PET-OMAD-S v1.0.0, corrected to this case's 77 r²SCAN+rVV10 points, proposed the structures. From 16 unlike places it found 6 sites and traced 10 paths between sites. Exchange with the surface's atoms isn't covered. Every energy here is DFT's, but which sites a saddle joins, and the stability of each point in other directions, rest on that corrected potential. Further rounds let routes stop at minima beneath the surface that lie above the lowest site, but DFT converged no lower route, so the sites and routes are the earlier rounds'.", "left_out": "The energies have no zero-point or thermal part, and no spin–orbit coupling. The cell is neutral, and the surface has no defects but those named."}, "known_errors": ["Against 87 measured barriers on flat faces, mostly of metals, r²SCAN+rVV10's median error is 26% (0.08 eV), more often too high than too low, which misses our mark of 20%. Between cases that share an adatom or a substrate and differ by over 0.1 eV, it has the right order in 169 of 186 pairs, with a mean error of 47% of the mean difference. The measurements have errors too, and those of different laboratories sometimes differ severalfold. Only 9 of them aren't on metals (Ge(001), Si(001), TiO2(110), graphene), and there the median error is 31% (0.09 eV), or 26% in PBEsol.", "Against 26 measured adsorption energies of metal atoms, nearly all on metals, r²SCAN+rVV10's median error is 26% (0.53 eV; always guessing the measured median gives 15%), and it binds too strongly in 21. That misses our mark of 10%.", "A harder search from other starts, begun on another potential, was made for 19 random cases of this sort (4 slower ones, on the less symmetric faces above all, had not ended, and may do worse). It changed 1 of 18 barriers by over 0.03 eV (+0.12 eV), and 3 more had a value in only one of the searches. Rearranged structures are only met by chance, and it met one over 0.1 eV below the usual search's lowest in 4 of those cases. In one its lowest site was 0.1 eV (3%) lower.", "Thicker or wider slabs of this sort weren't tried with an adatom."], "meanings": "An adsorption energy is from the clean slab and the free atom, and is negative where the atom binds. A barrier for hopping is the highest saddle on the lowest route that was found from the adatom's lowest site to a copy of it, less that site's energy. A structure counts as rearranged, and not as a site, if an atom of the slab has left its place, or if the adatom lies over 2 Å below where it would touch the slab from above (by covalent radii).", "doubts": ["Some of these results are doubtful; see the notes after them."], "energies_eV": {"barrier for hopping, in the easiest direction": {"r²SCAN+rVV10": 0.614, "rev-vdW-DF2": 0.559, "PBEsol": 0.723, "HSE06": 0.592}, "barrier for hopping, in any other direction": {"r²SCAN+rVV10": 1.017, "rev-vdW-DF2": 0.858, "PBEsol": 0.968, "HSE06": 1.07}, "adsorption energy": {"r²SCAN+rVV10": -2.814, "rev-vdW-DF2": -2.901, "PBEsol": -3.242, "HSE06+D3(BJ)": -2.977}, "adsorption energy in the rearranged structure": {"r²SCAN+rVV10": -3.7}}, "agreement_between_methods": ["The barrier for hopping spans 0.164 eV among these 4 methods, or 26% of their mean size.", "The adsorption energy spans 0.428 eV among these 4 methods, or 14% of their mean size.", "They agree on the sign of each energy that more than one of them gives."], "rates_per_second": {"about": "At 25, 100, 250 and 400 °C, for crossing one copy of that saddle from the site that its barrier counts from, by transition-state theory with no tunnelling or recrossing. Every method takes r²SCAN+rVV10's prefactors, which treat the adatom alone, on a held slab, as a quantum harmonic oscillator. The prefactors haven't been checked against measurements, and an error of 0.1 eV in a barrier changes a rate 49-fold at 25 °C and 5.6-fold at 400 °C.", "hopping, in the easiest direction": {"prefactor": "6.3e12, 6.2e12, 6.1e12, 6.1e12 (from vibrations of 5.9, 7.3 and 9.2 THz at the site, and 7.7 and 8.5 THz across the saddle)", "r²SCAN+rVV10": "2.6e2, 3.2e4, 7.5e6, 1.5e8", "rev-vdW-DF2": "2.2e3, 1.8e5, 2.5e7, 4.0e8", "PBEsol": "3.8e0, 1.1e3, 6.7e5, 2.4e7", "HSE06": "6.2e2, 6.3e4, 1.2e7, 2.3e8", "fastest_over_slowest": "5.9e2, 1.6e2, 38, 17"}, "hopping, in any other direction": {"prefactor": "1.7e13, 1.7e13, 1.6e13, 1.6e13 (from vibrations of 5.9, 7.3 and 9.2 THz at the site, and 4.6 and 5.7 THz across the saddle)", "r²SCAN+rVV10": "1.1e-4, 3.0e-1, 2.5e3, 3.8e5", "rev-vdW-DF2": "5.4e-2, 4.3e1, 8.6e4, 5.9e6", "PBEsol": "7.5e-4, 1.4e0, 7.5e3, 8.9e5", "HSE06": "1.4e-5, 5.9e-2, 7.8e2, 1.5e5", "fastest_over_slowest": "3.8e3, 7.3e2, 1.1e2, 39"}}, "routes_in_r²SCAN+rVV10": {"barrier for hopping, in the easiest direction": "The route runs along the [1-10] chains. On the corrected potential the route has 3 moves, of 1.5, 2.7 and 2.9 Å, and advances by (4.3, 0.0) Å.", "barrier for hopping, in any other direction": "The route runs across the [1-10] chains. On the corrected potential the route has 4 moves, of 1.8, 1.3, 1.9 and 2.9 Å, and advances by (0.0, -6.1) Å."}, "sites_and_saddles_in_r²SCAN+rVV10": {"lowest site": {"nearest_neighbours_A": "1 As at 2.49, 1 As at 2.50, 1 In at 2.50", "height_over_the_clean_slab's_outermost_atom_A": -0.14, "most_displaced_atom_of_the_slab": "In, by 1.31 Å, with its neighbours 1 Si at 2.50, 1 As at 2.52 Å", "adatom's_Bader_charge_e": 0.35, "adatom's_Hirshfeld_moment_muB": 0.0, "highest_filled_and_lowest_empty_level_at_the_sampled_k_points_from_the_vacuum_eV": {"r²SCAN+rVV10": [-5.05, -3.67], "HSE06+D3(BJ)": [-5.17, -3.49]}, "atoms_around_the_adatom_A": "Si 0.00 0.00 0.00; As -1.00 -0.59 -2.21; As 0.82 2.36 -0.01; In -2.08 1.36 0.31; In 1.04 -2.28 -2.27; In 3.12 1.35 -0.63; As 1.05 -3.48 0.11; As 3.17 -0.68 -2.27"}, "saddle of the hop in the easiest direction": {"energy_over_the_lowest_site_eV": 0.614, "nearest_neighbours_A": "1 As at 2.37, 1 In at 2.52", "height_over_the_clean_slab's_outermost_atom_A": 1.51, "most_displaced_atom_of_the_slab": "In, by 0.70 Å", "adatom's_Bader_charge_e": 0.38, "adatom's_Hirshfeld_moment_muB": 0.0, "highest_filled_and_lowest_empty_level_at_the_sampled_k_points_from_the_vacuum_eV": {"r²SCAN+rVV10": [-5.09, -4.02], "HSE06+D3(BJ)": [-5.23, -3.79]}, "adatom's_rough_share_of_the_motion_along_the_path": 0.76, "atoms_around_the_adatom_A": "Si 0.00 0.00 0.00; As 1.60 1.17 -1.30; In -1.03 -1.20 -1.96; As -2.91 0.70 -1.50; In 3.50 -0.47 -2.18; In 1.28 1.97 -3.84"}, "saddle of the hop in another direction": {"energy_over_the_lowest_site_eV": 1.017, "nearest_neighbours_A": "2 As at 2.56, 1 In at 2.78", "height_over_the_clean_slab's_outermost_atom_A": 1.14, "most_displaced_atom_of_the_slab": "In, by 0.54 Å", "adatom's_Bader_charge_e": 0.21, "adatom's_Hirshfeld_moment_muB": 0.0, "highest_filled_and_lowest_empty_level_at_the_sampled_k_points_from_the_vacuum_eV": {"r²SCAN+rVV10": [-4.53, -3.92], "HSE06+D3(BJ)": [-4.56, -3.73]}, "adatom's_rough_share_of_the_motion_along_the_path": 0.51, "atoms_around_the_adatom_A": "Si 0.00 0.00 0.00; As -2.11 -0.64 -1.30; As 2.11 -0.64 -1.30; In 0.00 -2.20 -1.71; In 0.00 3.57 -1.58; As 0.00 2.04 -3.69"}, "other site 1": {"energy_over_the_lowest_site_eV": 0.438, "nearest_neighbours_A": "2 As at 2.67, 1 In at 2.82", "height_over_the_clean_slab's_outermost_atom_A": 1.13, "most_displaced_atom_of_the_slab": "In, by 1.00 Å, with its neighbours 1 As at 2.64, 1 As at 2.74, 1 As at 2.75, 1 Si at 2.82 Å", "adatom's_Bader_charge_e": 0.24, "adatom's_Hirshfeld_moment_muB": 0.0, "highest_filled_and_lowest_empty_level_at_the_sampled_k_points_from_the_vacuum_eV": {"r²SCAN+rVV10": [-4.92, -4.16]}, "atoms_around_the_adatom_A": "Si 0.00 0.00 0.00; As 1.94 -1.34 -1.26; As -1.95 -1.34 -1.25; In 0.00 2.51 -1.30; In -0.01 -2.90 -1.98; As -0.01 1.43 -3.71"}, "rearranged structure": {"energy_over_the_lowest_site_eV": -0.887, "nearest_neighbours_A": "1 As at 2.40, 2 As at 2.45, 1 In at 2.91", "height_over_the_clean_slab's_outermost_atom_A": -0.39, "most_displaced_atom_of_the_slab": "In, by 3.58 Å, with its neighbours 1 Si at 2.91, 1 As at 3.19, 1 As at 3.20 Å", "adatom's_Bader_charge_e": 0.57, "adatom's_Hirshfeld_moment_muB": 0.0, "highest_filled_and_lowest_empty_level_at_the_sampled_k_points_from_the_vacuum_eV": {"r²SCAN+rVV10": [-4.67, -3.61]}, "atoms_around_the_adatom_A": "Si 0.00 0.00 0.00; As 0.00 -1.25 -2.05; As 1.87 1.56 0.30; As -1.87 1.56 0.30; In 0.00 -2.27 1.82; In 2.10 -2.86 -2.00; In -2.10 -2.86 -2.00; In 2.10 3.05 -1.88; In -2.10 3.05 -1.88"}}, "clean_surface": {"band_edges_on_a_Γ_centred_2x2_mesh_from_the_vacuum_eV": {"r²SCAN+rVV10": [-5.1, -4.14], "HSE06+D3(BJ)": [-5.23, -3.97]}, "the_same_at_the_k_points_of_the_adatom's_runs,_which_can_miss_the_edges": {"r²SCAN+rVV10": [-5.4, -3.71], "HSE06+D3(BJ)": [-5.54, -3.54]}}, "free_atom": {"moment_muB": {"r²SCAN+rVV10": 2.0, "rev-vdW-DF2": 2.0, "PBEsol": 2.0, "HSE06+D3(BJ)": 2.0}}, "notes_on_the_results": {"doubts": ["r²SCAN+rVV10 converged on a lower minimum than the one given, which the search's last paths don't include, so it may have missed a lower site.", "The search met a structure in which the atom has gone beneath the surface, or displaced or reacted with its atoms, and which is 0.89 eV lower in r²SCAN+rVV10. So any barriers are those of a metastable adatom, and the barrier to that structure, which wasn't calculated, may be lower."]}, "run_times": ["r²SCAN+rVV10 relaxation of a clean slab (60 atoms): 108 s on 16 vCPUs (AMD EPYC).", "search for sites and paths on the learned potential PET-MAD-S v1.6.0 (61 atoms): 642 s on 8 vCPUs (AMD EPYC).", "r²SCAN+rVV10 single points that steer the search in the DFT code, 25 runs (61 atoms): 100 to 1,282 s each on 16 vCPUs (AMD EPYC, AMD EPYC 9755, Intel Xeon).", "search for sites and paths on the learned potential PET-OMAD-S v1.0.0, corrected to the DFT points so far, 6 runs (61 atoms): 151 to 888 s each on 8 vCPUs (AMD EPYC, Intel Xeon).", "r²SCAN+rVV10 points that settle a minimum, and its search for lower states, in the DFT code, 3 runs (61 atoms): 454 to 666 s each on 16 vCPUs (AMD EPYC, Intel Xeon).", "r²SCAN+rVV10 points that settle a saddle, and its search for lower states, in the DFT code, 4 runs (61 atoms): 406 to 2,056 s each on 16 vCPUs (AMD EPYC, Intel Xeon).", "r²SCAN+rVV10 single point of a clean slab, with the search for lower states, in the DFT code (60 atoms): 151 s on 16 vCPUs (AMD EPYC).", "r²SCAN+rVV10 states of a free atom in the DFT code (1 atoms): 172 s on 8 vCPUs (AMD EPYC).", "r²SCAN+rVV10 single point of a clean slab, for its band edges, in the DFT code (60 atoms): 16 s on one H200.", "r²SCAN+rVV10 single points for the adatom's vibrations in the DFT code, 3 runs (61 atoms): 211 to 352 s each on 16 vCPUs (AMD EPYC 9755).", "rev-vdW-DF2 relaxation of a clean slab, 2 runs (60 atoms): 60 to 90 s each on 16 vCPUs (AMD EPYC).", "rev-vdW-DF2 single point of a clean slab, with the search for lower states, in the DFT code (60 atoms): 99 s on 16 vCPUs (AMD EPYC).", "rev-vdW-DF2 states of a free atom in the DFT code (1 atoms): 184 s on 8 vCPUs (AMD EPYC).", "rev-vdW-DF2 points that settle a minimum, and its search for lower states, in the DFT code (61 atoms): 347 s on 16 vCPUs (Intel Xeon).", "rev-vdW-DF2 points that settle a saddle, and its search for lower states, in the DFT code, 2 runs (61 atoms): 401 to 435 s each on 16 vCPUs (AMD EPYC, Intel Xeon).", "PBEsol relaxation of a clean slab, 2 runs (60 atoms): 11 to 75 s each on 16 vCPUs (AMD EPYC).", "PBEsol single point of a clean slab, with the search for lower states, in the DFT code (60 atoms): 97 s on 16 vCPUs (AMD EPYC).", "PBEsol states of a free atom in the DFT code (1 atoms): 39 s on 8 vCPUs (AMD EPYC).", "PBEsol points that settle a minimum, and its search for lower states, in the DFT code (61 atoms): 226 s on 16 vCPUs (Intel Xeon).", "PBEsol points that settle a saddle, and its search for lower states, in the DFT code, 2 runs (61 atoms): 232 to 337 s each on 16 vCPUs (AMD EPYC, Intel Xeon).", "HSE06+D3(BJ) single point of a clean slab, with the search for lower states, in the DFT code (60 atoms): 39 s on one H200.", "HSE06+D3(BJ) states of a free atom in the DFT code (1 atoms): 82 s on 8 vCPUs (AMD EPYC).", "HSE06+D3(BJ) single point of a clean slab, for its band edges, in the DFT code (60 atoms): 11 s on one H200.", "HSE06+D3(BJ) single points, with the search for lower states, in the DFT code (61 atoms): 75 s on one H100."]}